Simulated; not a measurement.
{"formula": "MgCrN2", "space_group": "P6_3/mmc", "property": "magnetic ground state among collinear orders", "method": {"name": "r²SCAN", "program": "dft", "known_error": "On insulators without a U in our tests, it told rightly whether a magnet has a net moment or is an antiferromagnet in 124 of 135, missed measured ordered moments by 0.4 μB on average, and gave an order to 9 of 22 that really have none. Its competing phases and elements may have used one too. Put on one zero, their energies agreed within 0.13 meV per atom in nine of ten, but about one magnetic run in fifty ended in another state."}, "notes": ["The moments are spins alone, and a site's is that within a sphere whose radius is about 0.4 of its atom's shortest bond."], "caution": "Some of these results are doubtful; see the notes after them.", "structure": {"cell": {"a": 2.801, "c": 10.203}, "sites": [["Mg", "2a", 0, 0, 0], ["Cr", "2c", "1/3", "2/3", 0.25], ["N", "4f", "1/3", "2/3", 0.634]], "relaxed_in": "r²SCAN", "starting_structure": "a calculated one from the Open Quantum Materials Database"}, "values": {"magnetic_order": "antiferromagnetic", "kind_of_order_is_decided_in_this_method": true, "net_moment_μB_per_formula_unit": 0.0, "site_moments_μB": {"Cr": [0.94, -0.94], "N": [0.04, -0.04]}, "list_of_orders": [{"order": "spins opposed in 2/3 of the Cr–Cr pairs at 2.78 Å, 1/3 at 4.81 Å and 2/3 at 5.36 Å", "energy_meV_per_magnetic_atom": -25}, {"order": "spins opposed in 2/3 of the Cr–Cr pairs at 2.78 Å, 1/3 at 4.81 Å and half at 5.36 Å", "energy_meV_per_magnetic_atom": -25}, {"order": "the ground state's order (spins opposed in 2/3 of the Cr–Cr pairs at 2.78 Å, 1/3 at 4.81 Å and 1/3 at 5.36 Å)", "energy_meV_per_magnetic_atom": -25}, {"order": "spins opposed in 2/3 of the Cr–Cr pairs at 2.78 Å, 2/3 at 4.81 Å and 1/3 at 5.36 Å (0.7 μB on Cr)", "energy_meV_per_magnetic_atom": -15.8}, {"order": "no moments", "energy_meV_per_magnetic_atom": 0}]}, "ground_state": {"method": "r²SCAN", "program": "dft", "energy_above_hull_meV_per_atom": 54}, "notes_on_the_results": {"notes": ["By their coarse meshes of k-points, the list's energies can be several meV off.", "Another structure of this formula, one built by analogy with a form of MgMnN₂, in space group C2/m, lies 19 meV per atom below the crystal.", "Spins are opposed in 2/3 of the Cr–Cr pairs at 2.80 Å. The spins form (110) layers 1.4 Å apart, two up and two down.", "This is the lowest state found from 18 collinear starts. The list's distances and energies, per Cr, are from rougher runs with fewer k-points, on the structure relaxed from parallel spins. With the two compared states relaxed and with the full k-points, this state lies 33 meV per Cr below the state without moments. The order that is lowest in the list has no final run to set against this one, so the pattern of the opposed spins is in doubt. The list leaves out further states, from −15.4 up.", "By our own fit to the orders' energies, the couplings compete. So a non-collinear order, which this search leaves out, may be lower.", "Without a U, the gap in r²SCAN of a compound with moments on an open d shell can be several times too narrow."]}}